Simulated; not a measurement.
{"formula": "MoB2O6", "space_group": "C2", "property": "elastic stiffness", "method": {"name": "r²SCAN, from the stresses under strains of about 1% with the atoms relaxed, at 0 K", "program": "dft", "known_error": "In our tests of r²SCAN on semiconductors and insulators without moments, the bulk modulus was typically 6% from the measured one (167 crystals), and the shear modulus 4%, mostly too high (57)."}, "notes": ["The constants are the independent ones, in Voigt's notation, with x along a and y in the plane of a and b.", "The first three moduli are a polycrystal's, as Hill's means of Reuss's and Voigt's bounds, and they give the sound speeds and the Debye temperature. The hydrostatic bulk modulus is a single crystal's, in the limit of zero pressure. The minimum conductivity is Cahill's estimate of what vibrations alone would carry in the same solid fully disordered, at high temperature, and isn't the crystal's.", "An elastically stable crystal can still have unstable vibrations.", "The remaining notes are on the crystal's structure and ground state.", "In a wide-gap oxide of Ti, V, Nb, Ta, Mo or W, the gap in r²SCAN is typically 0 to 15% below the measured edge of absorption, by our tests."], "caution": "Some of these results are doubtful; see the notes after them.", "values": {"bulk_modulus_GPa": 61.3, "shear_modulus_GPa": 41.0, "young_modulus_GPa": 101, "poisson_ratio": 0.23, "elastically_stable": true, "elastic_constants_GPa": {"C11": 134, "C12": 13.4, "C13": 40.5, "C22": 172, "C23": 4.1, "C33": 133, "C44": 21.5, "C55": 54.8, "C66": 43.5, "C15": 10.6, "C25": 3.2, "C35": 5.4, "C46": -17.1}, "density_g_per_cm3": 3.65, "hydrostatic_bulk_modulus_GPa": 60.9, "bulk_modulus_bounds_GPa": [60.9, 61.7], "shear_modulus_bounds_GPa": [32.6, 49.4], "universal_anisotropy_index": 2.6, "bulk_over_shear_modulus": 1.5, "young_moduli_along_x_y_z_GPa": [119, 171, 121], "linear_compressibilities_along_x_y_z_per_TPa": [5.34, 5.29, 5.79], "longitudinal_sound_speed_km_per_s": 5.63, "transverse_sound_speed_km_per_s": 3.35, "mean_sound_speed_km_per_s": 3.71, "debye_temperature_K": 500, "minimum_lattice_thermal_conductivity_W_per_m_K": 1.4}, "structure": {"cell": {"a": 8.753, "b": 4.339, "c": 5.11, "beta": 91.14}, "sites": [["Mo", "2a", 0, 0, 0], ["B", "4c", 0.2426, 0.3461, 0.3737], ["O", "4c", 0.1006, 0.2436, 0.2196], ["O", "4c", 0.1281, 0.7688, 0.8231], ["O", "4c", 0.2368, 0.6698, 0.3992]], "relaxed_in": "r²SCAN", "starting_structure": "a calculated one from the Open Quantum Materials Database"}, "ground_state": {"method": "r²SCAN", "program": "dft", "energy_above_hull_meV_per_atom": 71, "magnetic_order": "none"}, "notes_on_the_results": {"notes": ["The crystal is so anisotropic that its polycrystal's shear modulus, and what follows from that, is only a rough guide."]}, "run_times": {"this_property": ["r²SCAN relaxation in a fixed cell for the elastic constants, 9 runs (9 atoms, 240 k-points): from 6 s (5 steps) to 23 s (7 steps) on 16 vCPUs, summing to 2.0 min."]}}